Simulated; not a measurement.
{"formula": "SrCa6La", "space_group": "C2/m", "property": "magnetic moments under pressure", "method": {"name": "r²SCAN, from cells of slightly less and more volume with the shape and atoms relaxed, at 0 K", "program": "dft", "known_error": "In our tests of r²SCAN on three strongly magnetic metals, the net moment's fall with pressure was within 12% of the measured one in two of them, but three times too small in YFe₂, and in 29 crystals whose d ln m/d ln V was 1 or more, another meta-GGA found no magnetic order in half, and typically differed by a factor of two in the rest."}, "notes": ["The remaining notes are on the crystal's structure and ground state.", "r²SCAN can give a metal moments that are too large, or that the real one lacks, and can choose the wrong order."], "caution": "The crystal's structure or ground state is in some doubt; see the notes after the results.", "structure": {"cell": {"a": 12.597, "b": 5.692, "c": 11.073, "beta": 115.94}, "sites": [["Sr", "2a", 0, 0, 0], ["Ca", "4i", 0.2469, 0, 0.8649], ["Ca", "4i", 0.2527, 0, 0.3846], ["Ca", "4i", 0.4976, 0, 0.2587], ["La", "2c", 0, 0, 0.5]], "relaxed_in": "r²SCAN", "starting_structure": "a calculated one from the Alexandria database"}, "values": {"log_moment_slope_with_log_volume": 0.73, "hydrostatic_bulk_modulus_GPa": 17.3}, "ground_state": {"method": "r²SCAN", "program": "dft", "energy_above_hull_meV_per_atom": 45, "magnetic_order": "antiferromagnetic"}, "notes_on_the_results": {"notes": ["With 2% less and more volume (steps of 0.02 in ln V), and the shape and atoms relaxed, in the same magnetic order, the pressure changes by +0.36 and −0.34 GPa, which is a bulk modulus of 17.3 GPa. Each 1% of volume changes a by 0.36%, b by 0.30% and c by 0.32%, and the angles too.", "The integral of the spin density's size, which is 0.66 μB per atom, changes by −1.56% when squeezed and by +1.36% when stretched, so d ln m/d ln V is 0.73.", "The remaining notes are on the crystal's structure and ground state.", "In its magnetic order, a distortion strains the crystal by up to 0.4% and shifts atoms by up to 0.02 Å, which is averaged out in the structure that is given."]}, "run_times": {"this_property": ["r²SCAN relaxation in a fixed cell, 11 runs (16 atoms, 140 k-points, spin-polarised): from 81 s (2 steps) to 6.9 min (3 steps) on 16 vCPUs, summing to 49 min."]}}